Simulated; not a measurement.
{"formula": "Bi2InS4F", "space_group": "C2/m", "property": "effective masses", "method": {"name": "r²SCAN without spin–orbit coupling or phonons, as the bare bands' conductivity masses, averaged over each edge's carriers at 300 K", "program": "The DFT code and BoltzTraP2 26.3.1", "known_error": "Without spin–orbit coupling, masses in compounds of Tl, Pb, Bi, Po or At can be far off, and in our tests on two lead chalcogenides were about four times the measured ones or more."}, "notes": ["A carrier's mass is the harmonic mean over directions.", "The distance to the next band is the least at one k-point, among the states within 0.1 eV of the edge.", "Spin–orbit coupling on its heavy atoms can change the masses markedly.", "Coordinates of k are in the reciprocal axes of the conventional cell.", "The remaining notes are on the crystal's structure and ground state.", "Without spin–orbit coupling, the gap in r²SCAN of a compound of Pb, Bi or Po can be far wider than the real one, as it is in PbTe and Bi₂Te₃.", "With spin–orbit coupling a gap in r²SCAN is usually too narrow, so it needn't be nearer the real one than the gap without."], "caution": "The crystal's structure or ground state is in some doubt; see the notes after the results.", "values": {"electron_mass_mₑ": 0.88, "electron_masses_by_direction_mₑ": {"normal to the ab plane": 0.56, "along b": 0.81, "along a": 2.8}, "electron_mass_within_layers_mₑ": 0.84, "electron_density_of_states_mass_mₑ": 1.2, "effective_density_of_conduction_states_at_300_K_per_cm3": 3.3e+19, "conduction_bottom_at": "zone-boundary point k = (1, 0, 0)", "distance_to_the_next_conduction_band_eV": 0.66, "hole_mass_mₑ": 1.3, "hole_masses_by_direction_mₑ": {"at 16° from c": 0.85, "along b": 1.0, "at 16° from the normal to the bc plane": 4.3}, "hole_mass_within_layers_mₑ": 1.4, "hole_density_of_states_mass_mₑ": 2.6, "effective_density_of_valence_states_at_300_K_per_cm3": 1e+20, "valence_top_at": "zone-boundary point k = (0, 0, 0.5)", "distance_to_the_next_valence_band_eV": 0.17}, "structure": {"cell": {"a": 12.732, "b": 3.824, "c": 9.488, "beta": 125.86}, "sites": [["Bi", "4i", 0.1731, 0, 0.7301], ["In", "2a", 0, 0, 0], ["S", "4i", 0.2016, 0, 0.3123], ["S", "4i", 0.3849, 0, 0.0607], ["F", "2d", 0, 0.5, 0.5]], "relaxed_in": "r²SCAN", "starting_structure": "a calculated one from the Open Quantum Materials Database"}, "ground_state": {"method": "r²SCAN", "program": "dft", "energy_above_hull_meV_per_atom": 65, "magnetic_order": "none"}, "notes_on_the_results": {"notes": ["The remaining notes are on the crystal's structure and ground state.", "The crystal's relaxation moved far from the starting structure."]}, "run_times": {"this_property": ["r²SCAN single point with band energies (8 atoms, 48 k-points, bands at 88 k-points): 15 s on 4 vCPUs (AMD EPYC).", "r²SCAN single point with band energies, 4 runs (8 atoms, 48 k-points): from 7 s (bands at 262 k-points) to 9 s (bands at 320 k-points) on 16 vCPUs (AMD EPYC), summing to 32 s.", "BoltzTraP2, band interpolation and Boltzmann transport (8 atoms, 4 bands, 602 irreducible k-points): 8 s on 4 vCPUs (AMD EPYC).", "Together these used 10 vCPU-minutes."]}}